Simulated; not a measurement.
{"formula": "WMoTe2Se2", "space_group": "P-6m2", "property": "point defect", "of": {"defect": "Te vacancy"}, "method": {"name": "DD-RSH-CAM supercell at one k-point, with the atoms held where r²SCAN+rVV10 left them after a search in PBEsol, and corrected for its size", "program": "VASP 6.6.1, with our DFT code for the band gap and the permittivities, and pydefect 0.10.1 for the correction", "known_error": "Seven anion vacancies' levels were 0.2 eV from measured ones on average."}, "notes": ["Charges from +2 to −2 were calculated, in a supercell of 54 atoms whose images lie 10.2 Å apart. There, at one mean-value k-point, away from Γ, VASP relaxed nine defect structures with PBEsol, and then, with r²SCAN+rVV10, the best at each charge that the defect held. A relaxation stops, often at its first step in the second functional, once it is predicted to gain under 4 meV more in the first or 8 meV in the second, and that gain is counted. One that runs out of steps may have up to 50 meV left. The size correction (after Kumagai and Oba) uses a static permittivity of 7.5 to 18.2 by axis.", "The remaining notes are on the crystal's structure and ground state.", "Without spin–orbit coupling, a narrow gap in r²SCAN+rVV10 of a compound of Sb, Te, Hg or Tl can be too wide as well as too narrow.", "With spin–orbit coupling a gap in r²SCAN+rVV10 is usually too narrow, so it needn't be nearer the real one than the gap without."], "caution": "Some of these results are doubtful; see the notes after them.", "values": {"host_band_gap_eV": 1.04, "stable_charges": [0, -1], "transition_levels": [{"charges": "0/-1", "above_valence_band_eV": 1.04, "below_conduction_band_eV": 0.01}]}, "structure": {"cell": {"a": 3.412, "c": 13.708}, "sites": [["W", "1a", 0, 0, 0], ["Mo", "1d", "1/3", "2/3", 0.5], ["Te", "2g", 0, 0, 0.3655], ["Se", "2h", "1/3", "2/3", 0.1187]], "relaxed_in": "r²SCAN+rVV10", "starting_structure": "a calculated one from the Alexandria database"}, "ground_state": {"method": "r²SCAN+rVV10", "program": "our DFT code", "energy_above_hull_meV_per_atom": 35, "magnetic_order": "none"}, "notes_on_the_results": {"notes": ["VASP then ran DD-RSH-CAM on three of the defect's structures and on the perfect cell, with the atoms held. Those are the states that were stable in r²SCAN or might become so, and the hybrid hasn't tested any other charge. The valence-band top is the perfect cell's highest level, moved by r²SCAN's step from its k-point to the true top, and the gap of 1.0 eV is DD-RSH-CAM's by our DFT code. These values leave out spin–orbit coupling, which narrows the ground state's gap by 0.13 eV. DD-RSH-CAM's share of exact exchange falls from 100% at short range to 7% at long range, which is the inverse of the crystal's electronic permittivity, and is half way between at 0.4 Å. Where a band edge is made of d levels whose shell isn't full, DD-RSH-CAM's gap can be far too wide: by 1 to 3 eV in the monoxides from MnO to NiO (Liu et al., 2020, J. Phys.: Condens. Matter 32, 015502). In our tests it is 0.7 eV too wide in TiO₂, whose shell is empty, and in LiCoO₂, whose cobalt has no moment, it is 6.5 eV where HSE06 gives 4.2.", "As the Fermi level rises through the gap, the defect's charge goes from 0 to −1. (0/−1) lies 1.04 eV above the valence-band top and 0.01 eV below the conduction-band bottom. No positive state was found to be stable in the gap.", "Counting from the valence-band top, the study from r²SCAN+rVV10's energies, in HSE06's gap of 1.1 eV, has no level in the gap.", "At a charge of 0, its 3 nearest Mo (at first 2.70 Å away) move about 0.05 Å inwards. At a charge of −1, with one unpaired electron and 77% of the atoms' spin on three Mo, its 3 nearest Mo (at first 2.70 Å away) move about 0.05 Å inwards.", "The level (0/−1) lies so near the conduction-band bottom that the charge −1 may not be stable."]}, "run_times": {"this_property": ["Our DFT code, r²SCAN DFPT permittivity and Born charges with their ground state (6 atoms, 363 k-points, further k-points of its own for the field's response): 20 s on 16 vCPUs (AMD EPYC).", "Our DFT code, RPA@r²SCAN dielectric matrix at one q-point with its ground state (6 atoms, 9 k-points, 1,240 empty bands, 150 eV screening cutoff): 28 s on 16 vCPUs (AMD EPYC).", "Our DFT code, DD-RSH-CAM single point, 2 runs (6 atoms, 128 k-points): 30 to 31 s each on 16 vCPUs (AMD EPYC).", "Our DFT code, DD-RSH-CAM's screened stand-in single point with band energies (6 atoms, 128 k-points, bands at 3 k-points): 47 s on 16 vCPUs (AMD EPYC).", "Our DFT code, r²SCAN single point, 2 runs (6 atoms): 8 s (98 k-points) and 11 s (363 k-points) on 4 vCPUs (AMD EPYC).", "Our DFT code, r²SCAN single point with band energies, 2 runs (6 atoms, 243 k-points): 10 s (bands at 18 k-points) and 21 s (bands at 98 k-points) on 4 vCPUs (AMD EPYC).", "Our DFT code, HSE06 single point with band energies (6 atoms, 128 k-points, bands at 3 k-points): 1.7 min on 16 vCPUs (Intel Xeon).", "Our DFT code, HSE06 single point (6 atoms, 128 k-points): 29 s on 16 vCPUs (AMD EPYC).", "Our DFT code, r²SCAN single point with band energies (6 atoms, 243 k-points, bands at 4 k-points): 10 s on 4 vCPUs (Intel Xeon).", "Our DFT code, r²SCAN DFPT Γ-point phonons, permittivity and Born charges with their ground state (6 atoms, 363 k-points, further k-points of its own for the field's response): 38 s on 16 vCPUs (AMD EPYC).", "pydefect, finite-size charge corrections, 11 runs: 2 to 4 s each on 4 vCPUs, summing to 27 s.", "Its runs, timed or not, include those on the perfect crystal, and the semilocal search for the defect's structures."]}}